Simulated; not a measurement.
{"formula": "BaSrRhZn", "space_group": "R3m", "property": "electric field gradients and quadrupole couplings", "method": {"name": "r²SCAN+rVV10", "program": "dft", "known_error": "In our tests on 74 crystals, 83 quadrupole couplings of various elements lay typically 10% from the measured ones, and within 25% four times in five, though small ones can be far off."}, "notes": ["The gradients are for atoms at rest. Vzz is the tensor's principal value of largest size. A coupling is the size of eQVzz/h, for the isotope's tabulated quadrupole moment Q (Stone, IAEA, INDC(NDS)-0833, 2021)."], "caution": "Some of these results are doubtful; see the notes after them.", "structure": {"cell": {"a": 4.367, "c": 24.611}, "sites": [["Ba", "3a", 0, 0, 0], ["Sr", "3a", 0, 0, 0.1671], ["Rh", "3a", 0, 0, 0.7522], ["Zn", "3a", 0, 0, 0.4211]], "relaxed_in": "r²SCAN+rVV10", "starting_structure": "a calculated one from the Alexandria database"}, "values": {"sites": {"Ba": {"Vzz_1e21_V_per_m2": -6.53, "asymmetry": 0.0, "isotope": "137Ba", "quadrupole_coupling_size_MHz": 37.2, "highest_NQR_line_MHz": 18.6}, "Sr": {"Vzz_1e21_V_per_m2": -1.3, "asymmetry": 0.0, "isotope": "87Sr", "quadrupole_coupling_size_MHz": 9.59, "highest_NQR_line_MHz": 1.6}, "Rh": {"Vzz_1e21_V_per_m2": 5.69, "asymmetry": 0.0}, "Zn": {"Vzz_1e21_V_per_m2": 8.0, "asymmetry": 0.0, "Vzz_axis": "along c", "isotope": "67Zn", "quadrupole_coupling_size_MHz": 23.6, "highest_NQR_line_MHz": 7.08}}}, "ground_state": {"method": "r²SCAN+rVV10", "program": "dft", "energy_above_hull_meV_per_atom": 4, "magnetic_order": "none"}, "notes_on_the_results": {"notes": ["At Ba, Sr and Rh, a coarser mesh of k-points may change the gradient by up to a quarter, or by 0.04 × 10²¹ V/m² where it is small."]}, "run_times": {"this_property": ["r²SCAN+rVV10 single point with electric field gradients, 2 runs (4 atoms): 20 s (3,200 k-points) and 34 s (8,788 k-points) on 16 vCPUs (AMD EPYC)."]}}